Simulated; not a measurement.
{"stack": "monoclinic ZrO₂(010) between TiN(001) electrodes with 5.5 more O per nm²", "model": "The clean cell has 300 atoms and an area of 108 Å², with sides of 10.7 and 10.8 Å. It repeats the electrode and the oxide with no vacuum, so it's a shorted capacitor with two interfaces, whose outer planes of metal are 22.0 Å apart. The electrode is 5 atomic planes of rock-salt TiN(001). It's strained by +3.3% and −2.3% in the plane, to fit the oxide, which has r²SCAN's lattice. The oxide has 6 O atoms beyond its formula for each interface. From interface 1 to 2, its planes of 8 cations have 14, 16, 16, 16, 16, 16, 16 and 14 O atoms before, between and after them. The learned potential PET-MAD annealed its faces from 2200 K, with springs that kept the electrode whole and the layers from mixing. r²SCAN took the lowest of 3 such stacks, tried 14 local disturbances on it (none of the last round lowered it by over 0.06 eV), and relaxed its atoms and period. It is one model, and a real interface has many structures.", "method": "Plane-wave PAW DFT, with waves that fade out about a cutoff of 510 eV and end at 561, a shifted 2×2×1 k-mesh and 0.2 eV of Gaussian smearing, extrapolated to none. The meta-GGA r²SCAN relaxed all the atoms. The screened hybrid HSE06, the meta-GGA LAK and the GGA PBEsol are single points on its structures. Each functional's last run had a search for lower electronic states, and a free spin unless a note says otherwise. A hybrid gives the oxide the widest gap of these, and is the least suited to the metal. The edges of monoclinic ZrO₂ are its own crystal's, unstrained, over the whole zone and with r²SCAN's shift from spin–orbit coupling. The edges are lined up by the potential at the oxide's inner atoms, and followed along its slope to 2 Å from the metal's outer plane.", "known_errors": "Against 10 measured barriers for electrons, in stacks with stoichiometric interfaces, HSE06 was 1.34 eV off on average (42% of their size), mostly too low. That failed our check, as it did no better between like cases than predicting no change. Against 8 measured barriers for electrons, in stacks with oxidised interfaces, HSE06 was 0.80 eV off on average (25% of their size), mostly too low. That failed our check, as it did no better between like cases than predicting no change. A defect's shift of the barrier had the measured sign in 9 of 9 cases in HSE06, as a median over sites, though 7 of those medians were under 0.1 eV. No formation energy or size of a shift was checked.", "barriers_from_the_fermi_level_eV": {"interface 1": {"electrons": {"HSE06": 1.68, "LAK": 1.42, "r²SCAN": 1.39, "PBEsol": 1.18}, "holes": {"HSE06": 3.53, "LAK": 2.86, "r²SCAN": 2.76, "PBEsol": 2.41}}, "interface 2": {"electrons": {"HSE06": 1.81, "LAK": 1.55, "r²SCAN": 1.52, "PBEsol": 1.3}, "holes": {"HSE06": 3.4, "LAK": 2.73, "r²SCAN": 2.64, "PBEsol": 2.29}}}, "rise_of_an_electron's_energy_towards_interface_2_eV_per_nm": {"HSE06": {"monoclinic ZrO₂(010)": 0.07}, "LAK": {"monoclinic ZrO₂(010)": 0.07}, "r²SCAN": {"monoclinic ZrO₂(010)": 0.07}, "PBEsol": {"monoclinic ZrO₂(010)": 0.07}}, "bader_electrons_gained_by_the_electrode_per_nm2_of_interface": {"HSE06": -6.41, "LAK": -6.34, "r²SCAN": -6.19, "PBEsol": -5.87}, "states_at_the_fermi_level_per_eV_and_oxide_atom_by_distance_from_interface_1": {"HSE06": {"3 Å": 0.013, "5 Å": 0.0, "8 Å": 0.0, "11 Å": 0.0, "14 Å": 0.0, "17 Å": 0.0, "19 Å": 0.011}, "LAK": {"3 Å": 0.02, "5 Å": 0.0, "8 Å": 0.0, "11 Å": 0.0, "14 Å": 0.0, "17 Å": 0.0, "19 Å": 0.017}, "r²SCAN": {"3 Å": 0.022, "5 Å": 0.0, "8 Å": 0.0, "11 Å": 0.0, "14 Å": 0.0, "17 Å": 0.0, "19 Å": 0.018}, "PBEsol": {"3 Å": 0.027, "5 Å": 0.001, "8 Å": 0.0, "11 Å": 0.0, "14 Å": 0.0, "17 Å": 0.001, "19 Å": 0.024}}, "bonds_from_the_electrode_to_the_oxide_in_r²SCAN": {"interface 1": {"Ti–O": {"per_nm2": 15.7, "mean_angstrom": 1.95}}, "interface 2": {"Ti–O": {"per_nm2": 14.8, "mean_angstrom": 1.94}}}, "structure_in_r²SCAN": {"lattice_angstrom": [[10.661, 0.0, 0.0], [3.645, 10.168, 0.0], [0.517, -0.255, 30.604]], "atoms_angstrom": ["N 6.12 9.85 0.11", "N 3.68 8.14 0.20", "N 10.23 8.95 0.23", "N 7.85 7.24 0.23", "N 5.41 5.63 0.20", "N 3.06 3.89 0.20", "Ti 8.29 9.27 -0.02", "Ti 5.84 7.71 0.01", "Ti 3.37 6.15 -0.03", "N 11.96 6.40 0.14", "N 9.57 4.70 0.25", "N 7.22 3.04 0.16", "N 4.84 1.32 0.15", "Ti 12.16 8.56 -0.06", "Ti 9.87 6.66 0.06", "Ti 7.45 5.14 -0.07", "Ti 5.00 3.59 -0.02", "Ti 2.84 1.49 -0.56", "Ti 0.24 0.14 -0.64", "N 11.25 2.26 0.12", "N 8.94 0.42 0.20", "Ti 11.78 4.27 -0.08", "Ti 9.28 2.66 -0.35", "Ti 6.87 1.02 -0.12", "N 8.15 9.39 2.17", "N 5.76 7.72 2.20", "N 3.37 6.02 2.19", "Ti 6.06 9.89 2.18", "Ti 3.69 8.19 2.22", "N 12.28 8.54 2.20", "N 9.90 6.82 2.22", "N 7.50 5.14 2.23", "N 5.12 3.47 2.18", "N 2.74 1.76 2.20", "N 0.37 0.08 2.23", "Ti 10.23 8.98 2.27", "Ti 7.84 7.25 2.28", "Ti 5.42 5.58 2.26", "Ti 3.04 3.83 2.23", "N 11.66 4.29 2.18", "N 9.26 2.59 2.20", "N 6.88 0.92 2.20", "Ti 11.98 6.42 2.25", "Ti 9.58 4.67 2.26", "Ti 7.21 3.02 2.22", "Ti 4.80 1.35 2.18", "Ti 11.33 2.15 2.14", "Ti 8.98 0.50 2.20", "N 6.07 9.82 4.32", "N 3.69 8.13 4.35", "N 10.21 8.96 4.35", "N 7.83 7.27 4.36", "N 5.44 5.59 4.34", "N 3.06 3.88 4.33", "Ti 8.14 9.40 4.29", "Ti 5.75 7.72 4.32", "Ti 3.37 6.01 4.31", "N 11.97 6.41 4.34", "N 9.59 4.71 4.35", "N 7.20 3.03 4.33", "N 4.81 1.34 4.32", "Ti 12.28 8.56 4.36", "Ti 9.90 6.83 4.35", "Ti 7.51 5.14 4.35", "Ti 5.12 3.45 4.33", "Ti 2.74 1.75 4.33", "Ti 0.35 0.09 4.38", "N 11.34 2.18 4.32", "N 8.95 0.50 4.35", "Ti 11.67 4.28 4.31", "Ti 9.28 2.60 4.34", "Ti 6.89 0.92 4.35", "N 8.13 9.39 6.45", "N 5.75 7.71 6.49", "N 3.37 6.01 6.49", "Ti 6.08 9.82 6.49", "Ti 3.69 8.11 6.46", "N 12.27 8.56 6.50", "N 9.89 6.83 6.49", "N 7.52 5.15 6.47", "N 5.14 3.46 6.45", "N 2.75 1.76 6.45", "N 0.34 0.08 6.51", "Ti 10.18 8.98 6.44", "Ti 7.81 7.31 6.44", "Ti 5.43 5.62 6.43", "Ti 3.05 3.88 6.45", "N 11.67 4.30 6.50", "N 9.28 2.60 6.49", "N 6.88 0.92 6.49", "Ti 11.99 6.39 6.43", "Ti 9.60 4.68 6.45", "Ti 7.23 3.02 6.43", "Ti 4.80 1.31 6.45", "Ti 11.35 2.20 6.49", "Ti 8.95 0.54 6.47", "N 5.96 9.83 8.44", "N 3.66 8.11 8.58", "N 10.18 8.94 8.48", "N 7.85 7.27 8.52", "N 5.47 5.57 8.43", "N 3.12 3.85 8.44", "Ti 8.28 9.19 9.07", "Ti 5.71 7.75 8.80", "Ti 3.34 6.00 8.92", "N 11.96 6.47 8.42", "N 9.57 4.68 8.47", "N 7.22 3.03 8.52", "N 4.86 1.42 8.42", "Ti 12.24 8.50 8.69", "Ti 9.93 6.73 8.66", "Ti 7.46 5.17 8.73", "Ti 5.15 3.48 8.58", "Ti 2.89 1.63 9.03", "Ti 0.31 0.15 8.75", "N 11.39 2.16 8.48", "N 8.92 0.55 8.60", "Ti 11.75 4.25 8.97", "Ti 9.31 2.70 9.06", "Ti 6.89 0.97 8.69", "O 20.39 18.29 10.53", "O 15.65 18.76 10.57", "O 22.85 12.69 10.95", "O 16.77 12.68 10.67", "O 24.44 16.43 10.52", "O 18.63 16.28 10.58", "O 21.09 10.99 10.60", "O 14.37 10.71 10.63", "Zr 23.44 14.82 11.57", "Zr 17.84 14.58 11.55", "Zr 18.50 9.81 12.01", "Zr 12.42 10.46 11.50", "Zr 24.89 17.77 11.98", "Zr 19.54 17.38 12.13", "Zr 20.72 12.69 11.87", "Zr 15.18 12.33 11.97", "O 23.40 16.45 12.85", "O 17.96 16.24 12.93", "O 19.20 11.48 12.83", "O 13.70 11.27 12.99", "O 21.98 13.88 13.10", "O 16.57 13.74 13.07", "O 17.39 8.59 13.17", "O 12.05 8.88 13.05", "O 19.30 13.87 13.12", "O 13.99 13.80 13.10", "O 20.06 8.83 13.25", "O 14.81 8.59 13.15", "O 20.69 16.34 13.40", "O 15.28 16.50 13.30", "O 21.78 11.29 13.15", "O 16.48 11.12 13.10", "Zr 22.34 17.47 14.24", "Zr 16.95 17.58 14.09", "Zr 23.23 12.51 14.19", "Zr 17.89 12.47 14.15", "Zr 20.53 14.72 14.63", "Zr 15.22 14.81 14.58", "Zr 21.40 9.71 14.64", "Zr 16.01 9.63 14.58", "O 22.20 15.83 15.42", "O 16.84 15.89 15.36", "O 23.03 10.83 15.40", "O 17.75 10.74 15.28", "O 23.56 18.46 15.72", "O 18.21 18.47 15.67", "O 19.09 13.37 15.67", "O 13.80 13.42 15.67", "O 20.87 18.46 15.74", "O 15.55 18.49 15.70", "O 21.77 13.34 15.73", "O 16.44 13.37 15.68", "O 24.88 15.88 16.01", "O 19.55 15.85 16.04", "O 20.38 10.81 16.00", "O 15.08 10.80 15.97", "Zr 23.21 14.76 16.81", "Zr 17.85 14.78 16.75", "Zr 18.68 9.68 16.77", "Zr 13.37 9.69 16.77", "Zr 24.97 17.58 17.22", "Zr 19.62 17.56 17.22", "Zr 20.49 12.48 17.23", "Zr 15.18 12.48 17.20", "O 23.27 16.48 17.95", "O 17.91 16.49 17.93", "O 18.76 11.40 17.92", "O 13.47 11.41 17.93", "O 21.93 13.87 18.28", "O 16.60 13.87 18.25", "O 17.43 8.78 18.27", "O 12.11 8.79 18.25", "O 19.27 13.87 18.33", "O 13.95 13.87 18.33", "O 20.10 8.80 18.34", "O 14.77 8.80 18.33", "O 20.58 16.48 18.68", "O 15.25 16.49 18.68", "O 21.44 11.39 18.67", "O 16.11 11.39 18.65", "Zr 22.31 17.56 19.39", "Zr 16.98 17.57 19.38", "Zr 23.17 12.47 19.38", "Zr 17.83 12.48 19.38", "Zr 20.54 14.76 19.83", "Zr 15.21 14.77 19.82", "Zr 21.37 9.68 19.83", "Zr 16.04 9.68 19.83", "O 22.27 15.84 20.53", "O 16.94 15.84 20.52", "O 23.10 10.76 20.53", "O 17.77 10.76 20.52", "O 23.58 18.45 20.88", "O 18.25 18.45 20.87", "O 19.10 13.37 20.87", "O 13.76 13.37 20.87", "O 20.91 18.45 20.94", "O 15.58 18.45 20.93", "O 21.77 13.38 20.96", "O 16.44 13.37 20.93", "O 24.93 15.84 21.29", "O 19.61 15.83 21.30", "O 20.44 10.75 21.29", "O 15.09 10.77 21.26", "Zr 23.20 14.75 22.01", "Zr 17.88 14.76 22.00", "Zr 18.70 9.67 21.99", "Zr 13.38 9.68 21.99", "Zr 24.97 17.56 22.42", "Zr 19.65 17.56 22.45", "Zr 20.49 12.49 22.44", "Zr 15.16 12.50 22.42", "O 23.24 16.48 23.14", "O 17.92 16.47 23.15", "O 18.79 11.38 23.14", "O 13.44 11.39 23.18", "O 21.96 13.87 23.54", "O 16.61 13.89 23.49", "O 17.42 8.77 23.48", "O 12.09 8.79 23.46", "O 19.28 13.86 23.55", "O 13.95 13.88 23.53", "O 20.09 8.78 23.53", "O 14.75 8.77 23.52", "O 20.57 16.46 23.93", "O 15.27 16.48 23.88", "O 21.46 11.43 23.88", "O 16.13 11.40 23.81", "Zr 22.28 17.53 24.61", "Zr 16.95 17.54 24.59", "Zr 23.19 12.49 24.64", "Zr 17.82 12.47 24.58", "Zr 20.58 14.73 25.10", "Zr 15.24 14.79 25.08", "Zr 21.34 9.71 24.97", "Zr 15.97 9.72 25.01", "O 22.23 15.88 25.83", "O 16.92 15.85 25.87", "O 22.95 10.86 25.88", "O 17.64 10.78 25.73", "O 23.51 18.45 26.09", "O 18.15 18.47 26.05", "O 19.13 13.30 26.08", "O 13.86 13.44 26.05", "O 20.80 18.51 26.19", "O 15.53 18.55 26.09", "O 21.83 13.40 26.31", "O 16.49 13.34 26.14", "O 24.87 16.00 26.41", "O 19.50 15.77 26.47", "O 20.19 10.70 26.34", "O 14.89 10.84 26.31", "Zr 23.38 14.84 27.27", "Zr 17.91 14.59 27.28", "Zr 18.56 9.65 27.21", "Zr 13.32 9.67 27.24", "Zr 24.89 17.81 27.59", "Zr 19.43 17.50 27.52", "Zr 20.52 12.28 27.56", "Zr 15.20 12.42 27.63", "O 24.45 16.33 28.82", "O 18.20 16.16 28.67", "O 18.74 11.30 28.38", "O 13.85 11.15 28.70", "O 22.08 15.00 28.77", "O 16.37 13.96 28.63", "O 17.24 7.61 28.80", "O 12.26 8.38 28.64", "O 2.09 5.16 10.34", "O 7.47 5.07 10.55", "O 10.66 3.56 10.48", "O 8.92 8.62 10.77", "O 5.09 3.40 10.53", "O 7.35 10.55 10.29", "O 7.44 0.96 28.69", "O 5.28 3.51 28.71", "O 2.08 0.81 28.67", "O 10.03 3.31 28.58", "O 9.15 8.79 28.67", "O 4.20 8.92 28.47"]}, "run_times": ["relaxation with r²SCAN (300 atoms): 106 s on 16 vCPUs (AMD EPYC).", "single point with r²SCAN (300 atoms): 576 s on 32 vCPUs (AMD EPYC).", "single point with HSE06 (300 atoms): 459 s on one H200.", "single point with LAK (300 atoms): 577 s on 32 vCPUs (AMD EPYC).", "single point with PBEsol (300 atoms): 418 s on 32 vCPUs (AMD EPYC)."]}